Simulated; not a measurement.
{"formula": "PdSn2Cl6", "space_group": "P2_1/c", "property": "electric field gradients and quadrupole couplings", "method": {"name": "r²SCAN+rVV10", "program": "dft", "known_error": "In our tests on 74 crystals, 83 quadrupole couplings of various elements lay typically 10% from the measured ones, and within 25% four times in five, though small ones can be far off."}, "notes": ["The gradients are for atoms at rest. Vzz is the tensor's principal value of largest size. A coupling is the size of eQVzz/h, for the isotope's tabulated quadrupole moment Q (Stone, IAEA, INDC(NDS)-0833, 2021). A site's number counts its element's sites in the structure's order.", "Spin–orbit coupling is left out, which can move the gradients at and beside Sn. In our tests it moved some heavy elements' by next to nothing, and Bi's in Bi₂Se₃ by over half.", "The remaining notes are on the crystal's structure and ground state.", "In our tests on compounds of Rh, Ir, Pd, Pt or Au with oxygen or a halogen, the gap in r²SCAN+rVV10 was typically 30 to 50% narrower than HSE06's, which may itself be too wide."], "values": {"sites": {"Pd": {"Vzz_1e21_V_per_m2": null}, "Sn": {"Vzz_1e21_V_per_m2": -8.88, "asymmetry": 0.15}, "Cl1": {"Vzz_1e21_V_per_m2": 15.9, "asymmetry": 0.33, "Vzz_axis": "towards a neighbouring Pd", "isotope": "35Cl", "quadrupole_coupling_size_MHz": 31.4, "highest_NQR_line_MHz": 16.0}, "Cl2": {"Vzz_1e21_V_per_m2": 14.2, "asymmetry": 0.74, "Vzz_axis": "at 12° to its shortest bond (to Pd)", "isotope": "35Cl", "quadrupole_coupling_size_MHz": 28.0, "highest_NQR_line_MHz": 15.2}, "Cl3": {"Vzz_1e21_V_per_m2": -9.58, "asymmetry": 0.49, "Vzz_axis": "at 89° to its shortest bond (to Sn)", "isotope": "35Cl", "quadrupole_coupling_size_MHz": 18.9, "highest_NQR_line_MHz": 9.83}}}, "structure": {"cell": {"a": 8.802, "b": 6.056, "c": 8.464, "beta": 90.96}, "sites": [["Pd", "2a", 0, 0, 0], ["Sn", "4e", 0.2788, 0.0356, 0.5829], ["Cl", "4e", 0.0489, 0.1897, 0.3495], ["Cl", "4e", 0.2471, 0.6229, 0.4618], ["Cl", "4e", 0.4389, 0.1211, 0.3313]], "relaxed_in": "r²SCAN+rVV10", "starting_structure": "a guess, made by putting other elements into another crystal's structure, and relaxing or resizing it with learned potentials"}, "ground_state": {"method": "r²SCAN+rVV10", "program": "dft", "energy_above_hull_meV_per_atom": 44, "magnetic_order": "none"}, "notes_on_the_results": {"notes": ["In 10²¹ V/m², Vzz comes out as −21.6 (asymmetry 0.04) at Pd. That isn't given as a value, since it's what is left of large parts that cancel, on which our codes have disagreed.", "By Löwdin's projections, Cl1's p orbital along the axis of Vzz holds 1.64 electrons, and the two across it 1.87 each on average; Cl2's p orbital along the axis of Vzz holds 1.64 electrons, and the two across it 1.86 each on average; Cl3's p orbital along the axis of Vzz holds 1.94 electrons, and the two across it 1.74 each on average. These counts move charge from anions to cations, so they compare only between sites with like neighbours, and to about 0.03 electron. In our tests such counts followed large changes of a gradient, but not always those of about 10%."]}, "run_times": {"this_property": ["r²SCAN+rVV10 single point with electric field gradients (18 atoms, 90 k-points): 10 s on 16 vCPUs (Intel Xeon).", "r²SCAN+rVV10 single point (18 atoms, 90 k-points): 19 s on 16 vCPUs (Intel Xeon).", "Together these used 7.7 vCPU-minutes."]}}